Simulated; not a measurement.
{"formula": "TiCoSb", "space_group": "F-43m", "property": "the elastic constants, and the bulk, shear and Young's moduli", "method": {"name": "small strains, starting from the crystal as relaxed in MS2", "program": "VASP 6.6.1", "run_in": "MS2", "as_run": ["VASP strained the relaxed crystal, in MS2."], "in_general": "The cell is strained slightly along each independent direction, its atoms are relaxed, and the elastic constants are read from the stresses, in the ground state's own method and magnetic order. The moduli are Hill's means for a dense polycrystal at 0 K. They say how a perfect crystal gives at first, and nothing of when it yields or breaks. Our DFT code, VASP or ABINIT gives the forces and stresses, and our own scripts fit the constants to them. Outside our DFT code they also relax the atoms, and they correct VASP's stress for its cutoff."}, "notes": ["VASP strained the relaxed crystal, in MS2."], "structure": {"cell": {"a": 5.834}, "sites": [["Ti", "4a", 0, 0, 0], ["Co", "4c", 0.25, 0.25, 0.25], ["Sb", "4b", 0.5, 0.5, 0.5]], "relaxed_in": "MS2", "starting_structure": "a calculated one from the Materials Project"}, "values": {"bulk_modulus_in_GPa": 155, "shear_modulus_in_GPa": 86, "Young's_modulus_in_GPa": 217}, "notes_on_the_results": {"notes": ["Elastic constants in GPa (atoms relaxed under strains of about 1%): C₁₁ = 291, C₁₂ = 87.6, C₄₄ = 76.4.", "A polycrystal, by Hill's mean: bulk modulus 155 GPa, shear modulus 85.7 GPa, Young's modulus 217 GPa, Poisson's ratio 0.27."]}, "run_times": {"this_calculation": ["The learned potential PET-OMat, finite-difference Hessian to precondition DFT's relaxation, 2 runs (3 atoms): 9 to 10 s each on 4 vCPUs (Intel Xeon).", "VASP, MS2 relaxation in a fixed cell for the elastic constants, 2 runs (3 atoms, 7×7×7 k-mesh, 3 steps): 6.5 to 6.6 min each on 4 vCPUs (AMD EPYC).", "Together these used 54 vCPU-minutes."]}}